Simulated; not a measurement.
{"series": "F on the dangling bonds in a stack of SiO₂ on relaxed Si₀.₂₅Ge₀.₇₅(001)", "what_changes": "the site", "about": "These values are gathered from the members' own records, and the series may have further members that aren't given here. A pair of members is compared in the methods that have both. The methods disagree on it if two put it in opposite orders, each by more than any stated margin, and it's otherwise too close to tell if one is within that margin. Signs are counted likewise. A percentage is null where the mean size is within the margin. Agreement between methods doesn't show that they're right.", "quantities": [{"quantity": "the binding energy against the free atoms or radicals, in eV, with the Fermi level at mid-gap in Si₀.₂₅Ge₀.₇₅", "methods_and_checks": ["Plane-wave PAW DFT, with waves that fade out about a cutoff of 510 eV and end at 561, the one k-point (¼, ¼, ¼) and 0.01 eV of Gaussian smearing. The meta-GGA r²SCAN and the screened hybrid HSE06 each relaxed all the atoms, at a fixed lattice. The learned potential PET-MAD proposed the forms. Each defect is in its lowest held charge, and a group such as OH is whole unless a note says otherwise. A layer's band edges are calculated apart, in the same functional on a k-mesh, and lined up by the potential at its inner atoms. They are the bulk material's, and lack a thin layer's confinement, though a monolayer's are those of the lone sheet. A crystal's have r²SCAN's shift from spin–orbit coupling, which nothing else has, and a glass's lie in the tails of its bands. Against 10 measured activation energies of H₂'s reaction with dangling bonds and of the H's loss, with zero-point terms, HSE06 was 0.35 eV off on average (16% of their size). That missed our marks, but beat predicting no change between like cases. The others' mean misses were: HISS 0.36 eV (17%), r²SCAN 0.39 eV (18%). At the Si and Ge of a channel, its barriers counted from H₂ in the gas were on average 0.33 eV too low (21%), and its energies to free an H atom 0.48 eV too high (18%). Some of the measured barriers count from H₂ dissolved in the oxide, which could move that first error by 0.1 eV (6%) either way. Those are all in Si, SiGe, SiC or SiO₂, and no other material's, passivant's or step's energy was checked. r²SCAN's anharmonic X–H stretches were on average 2.6% from 12 measured ones, some of them on free surfaces. That failed our check, as it did no better between like cases than predicting no change. Against 10 measured levels of dangling bonds at Si and SiC under SiO₂, HSE06 was 0.58 eV off on average (28% of the gap). That failed our check, as it did no better between like cases than predicting no change. On Si its +1/0 levels were on average 0.31 eV too low (28%), and its 0/−1 levels 0.13 eV too high (12%). On SiC those of a C adatom over a second-layer C, which may not be the measured centre, were 2.01 eV too high (62%). Against 46 measured levels of main-group defects in bulk crystals, placed in the middle of such stacks' channels, HSE06 gave a value for 43, and was 0.13 eV off on average (7% of the gap). That missed our marks, but beat predicting no change between like cases. Against 24 measured levels of transition metals placed likewise, HSE06 was 0.18 eV off on average (13% of the gap). That passed our check. Against 9 measured levels in insulators, which are less surely assigned, HSE06 gave a value for 7, and was 0.54 eV off on average (8% of the insulator's calculated gap), mostly too low. That missed our marks, but beat predicting no change between like cases. Against 36 measured valence offsets at insulators, HSE06 was 0.73 eV off on average (36% of their size), mostly too low. That missed our marks, but beat predicting no change between like cases. HSE06's isotropic hyperfine couplings were a median of 22% from 9 measured ones. That missed our marks, but beat predicting no change between like cases. For SiO₂ on relaxed Si₀.₂₅Ge₀.₇₅(001), the HSE06 barrier for electrons from Si₀.₂₅Ge₀.₇₅ into amorphous SiO₂, as a mean over its interfaces, is 0.81 eV (26%) under one laboratory's measurement. On SiO₂ on relaxed Si₀.₂₅Ge₀.₇₅(001): The alloy's order has two planes of pure Ge and two of half Ge in turn, which a trend with depth will follow."], "members": [{"member": "a dangling bond on Ge, backed by two Ge and one Si, at H109, 0.5 Å into the Si₀.₂₅Ge₀.₇₅ from interface 2, relaxed Si₀.₂₅Ge₀.₇₅(001) under SiO₂", "note": "At mid-gap HSE06 has the charge −1 when bare, and 0 with the passivant. The stack was built round an H atom at this site, so a larger passivant may have less room than one that was there as the insulator grew.", "HSE06": 4.4, "HISS": 4.64, "r²SCAN": 4.53}, {"member": "a dangling bond on Ge, backed by two Ge and one Si, at H112, 0.5 Å into the Si₀.₂₅Ge₀.₇₅ from interface 2, relaxed Si₀.₂₅Ge₀.₇₅(001) under SiO₂", "note": "At mid-gap HSE06 has the charge −1 when bare, and 0 with the passivant. The stack was built round an H atom at this site, so a larger passivant may have less room than one that was there as the insulator grew.", "HSE06": 4.56, "HISS": 4.73, "r²SCAN": 4.69}, {"member": "a dangling bond on Ge, backed by two Si and one Ge, at H106, 0.9 Å into the Si₀.₂₅Ge₀.₇₅ from interface 1, relaxed Si₀.₂₅Ge₀.₇₅(001) under SiO₂", "note": "At mid-gap HSE06 has the charge −1 when bare, and 0 with the passivant. The stack was built round an H atom at this site, so a larger passivant may have less room than one that was there as the insulator grew.", "HSE06": 4.66, "HISS": 4.88, "r²SCAN": 4.8}, {"member": "a dangling bond on Ge, backed by two Si and one Ge, at H107, 1.4 Å into the Si₀.₂₅Ge₀.₇₅ from interface 1, relaxed Si₀.₂₅Ge₀.₇₅(001) under SiO₂", "note": "The stack was built round an H atom at this site, so a larger passivant may have less room than one that was there as the insulator grew.", "HSE06": 4.56, "HISS": 4.66, "r²SCAN": 4.75}], "agreement": {"margin": 0.05, "all methods": {"on_each_member's_sign": {"agree": 4, "disagree": 0}, "on_each_pair's_order": {"agree": 3, "disagree": 1, "too_close_to_tell": 2}}, "HISS against HSE06": {"on_each_member's_sign": {"agree": 4, "disagree": 0}, "on_each_pair's_order": {"agree": 4, "disagree": 0, "too_close_to_tell": 2}, "mean_difference": 0.183, "mean_absolute_difference_as_percent_of_the_mean_size": 4.0, "mean_absolute_difference_in_changes_between_members_as_percent_of_their_mean_size": 60.3}, "r²SCAN against HSE06": {"on_each_member's_sign": {"agree": 4, "disagree": 0}, "on_each_pair's_order": {"agree": 4, "disagree": 0, "too_close_to_tell": 2}, "mean_difference": 0.148, "mean_absolute_difference_as_percent_of_the_mean_size": 3.2, "mean_absolute_difference_in_changes_between_members_as_percent_of_their_mean_size": 24.4}}}, {"quantity": "the energy that passivation takes up, in eV, with atoms exchanged with their elements and the Fermi level at mid-gap in Si₀.₂₅Ge₀.₇₅", "methods_and_checks": ["Plane-wave PAW DFT, with waves that fade out about a cutoff of 510 eV and end at 561, the one k-point (¼, ¼, ¼) and 0.01 eV of Gaussian smearing. The meta-GGA r²SCAN and the screened hybrid HSE06 each relaxed all the atoms, at a fixed lattice. The learned potential PET-MAD proposed the forms. Each defect is in its lowest held charge, and a group such as OH is whole unless a note says otherwise. A layer's band edges are calculated apart, in the same functional on a k-mesh, and lined up by the potential at its inner atoms. They are the bulk material's, and lack a thin layer's confinement, though a monolayer's are those of the lone sheet. A crystal's have r²SCAN's shift from spin–orbit coupling, which nothing else has, and a glass's lie in the tails of its bands. Against 10 measured activation energies of H₂'s reaction with dangling bonds and of the H's loss, with zero-point terms, HSE06 was 0.35 eV off on average (16% of their size). That missed our marks, but beat predicting no change between like cases. The others' mean misses were: HISS 0.36 eV (17%), r²SCAN 0.39 eV (18%). At the Si and Ge of a channel, its barriers counted from H₂ in the gas were on average 0.33 eV too low (21%), and its energies to free an H atom 0.48 eV too high (18%). Some of the measured barriers count from H₂ dissolved in the oxide, which could move that first error by 0.1 eV (6%) either way. Those are all in Si, SiGe, SiC or SiO₂, and no other material's, passivant's or step's energy was checked. r²SCAN's anharmonic X–H stretches were on average 2.6% from 12 measured ones, some of them on free surfaces. That failed our check, as it did no better between like cases than predicting no change. Against 10 measured levels of dangling bonds at Si and SiC under SiO₂, HSE06 was 0.58 eV off on average (28% of the gap). That failed our check, as it did no better between like cases than predicting no change. On Si its +1/0 levels were on average 0.31 eV too low (28%), and its 0/−1 levels 0.13 eV too high (12%). On SiC those of a C adatom over a second-layer C, which may not be the measured centre, were 2.01 eV too high (62%). Against 46 measured levels of main-group defects in bulk crystals, placed in the middle of such stacks' channels, HSE06 gave a value for 43, and was 0.13 eV off on average (7% of the gap). That missed our marks, but beat predicting no change between like cases. Against 24 measured levels of transition metals placed likewise, HSE06 was 0.18 eV off on average (13% of the gap). That passed our check. Against 9 measured levels in insulators, which are less surely assigned, HSE06 gave a value for 7, and was 0.54 eV off on average (8% of the insulator's calculated gap), mostly too low. That missed our marks, but beat predicting no change between like cases. Against 36 measured valence offsets at insulators, HSE06 was 0.73 eV off on average (36% of their size), mostly too low. That missed our marks, but beat predicting no change between like cases. HSE06's isotropic hyperfine couplings were a median of 22% from 9 measured ones. That missed our marks, but beat predicting no change between like cases. For SiO₂ on relaxed Si₀.₂₅Ge₀.₇₅(001), the HSE06 barrier for electrons from Si₀.₂₅Ge₀.₇₅ into amorphous SiO₂, as a mean over its interfaces, is 0.81 eV (26%) under one laboratory's measurement. On SiO₂ on relaxed Si₀.₂₅Ge₀.₇₅(001): The alloy's order has two planes of pure Ge and two of half Ge in turn, which a trend with depth will follow."], "members": [{"member": "a dangling bond on Ge, backed by two Ge and one Si, at H109, 0.5 Å into the Si₀.₂₅Ge₀.₇₅ from interface 2, relaxed Si₀.₂₅Ge₀.₇₅(001) under SiO₂", "note": "At mid-gap HSE06 has the charge −1 when bare, and 0 with the passivant. The stack was built round an H atom at this site, so a larger passivant may have less room than one that was there as the insulator grew.", "HSE06": -3.62, "HISS": -3.99, "r²SCAN": -3.67}, {"member": "a dangling bond on Ge, backed by two Ge and one Si, at H112, 0.5 Å into the Si₀.₂₅Ge₀.₇₅ from interface 2, relaxed Si₀.₂₅Ge₀.₇₅(001) under SiO₂", "note": "At mid-gap HSE06 has the charge −1 when bare, and 0 with the passivant. The stack was built round an H atom at this site, so a larger passivant may have less room than one that was there as the insulator grew.", "HSE06": -3.79, "HISS": -4.08, "r²SCAN": -3.83}, {"member": "a dangling bond on Ge, backed by two Si and one Ge, at H106, 0.9 Å into the Si₀.₂₅Ge₀.₇₅ from interface 1, relaxed Si₀.₂₅Ge₀.₇₅(001) under SiO₂", "note": "At mid-gap HSE06 has the charge −1 when bare, and 0 with the passivant. The stack was built round an H atom at this site, so a larger passivant may have less room than one that was there as the insulator grew.", "HSE06": -3.88, "HISS": -4.23, "r²SCAN": -3.95}, {"member": "a dangling bond on Ge, backed by two Si and one Ge, at H107, 1.4 Å into the Si₀.₂₅Ge₀.₇₅ from interface 1, relaxed Si₀.₂₅Ge₀.₇₅(001) under SiO₂", "note": "The stack was built round an H atom at this site, so a larger passivant may have less room than one that was there as the insulator grew.", "HSE06": -3.78, "HISS": -4.02, "r²SCAN": -3.9}], "agreement": {"margin": 0.05, "all methods": {"on_each_member's_sign": {"agree": 4, "disagree": 0}, "on_each_pair's_order": {"agree": 3, "disagree": 1, "too_close_to_tell": 2}}, "HISS against HSE06": {"on_each_member's_sign": {"agree": 4, "disagree": 0}, "on_each_pair's_order": {"agree": 4, "disagree": 0, "too_close_to_tell": 2}, "mean_difference": -0.313, "mean_absolute_difference_as_percent_of_the_mean_size": 8.3, "mean_absolute_difference_in_changes_between_members_as_percent_of_their_mean_size": 57.0}, "r²SCAN against HSE06": {"on_each_member's_sign": {"agree": 4, "disagree": 0}, "on_each_pair's_order": {"agree": 4, "disagree": 0, "too_close_to_tell": 2}, "mean_difference": -0.07, "mean_absolute_difference_as_percent_of_the_mean_size": 1.9, "mean_absolute_difference_in_changes_between_members_as_percent_of_their_mean_size": 32.9}}}]}